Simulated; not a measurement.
{"molecule": "SiI4", "what": "The cross section and rate for the ionisation of silicon tetraiodide by electrons, with its polarisability, in the gas", "formula": "I4Si", "about": "Each species is calculated as one molecule in vacuum, in its lowest form found. Molecules are chosen to fill series, and some have never been made.", "series": ["The ions of MI4, in the gas", "The ions of SiI3X, in the gas", "The ions of SiX4, in the gas", "The ions of SiH₄₋ₙIₙ, in the gas", "The ions of SiMe₄₋ₙIₙ, in the gas", "The ions of SiF₄₋ₙIₙ, in the gas", "The ions of SiCl₄₋ₙIₙ, in the gas", "The ions of SiBr₄₋ₙIₙ, in the gas", "The ions of SiIₙ, in the gas", "The ions of SiI₄₋ₙ(NMe2)ₙ, in the gas", "The ions of SiI₄₋ₙ(OMe)ₙ, in the gas"], "method": {"structure": "The lowest form found of the neutral, a singlet, from starts that the learned potential OrbMol-v2 proposed. It was relaxed in ωB97X-D3(BJ), in PySCF.", "cross_section": "The binary-encounter-Bethe (BEB) model of Kim and Rudd (Phys. Rev. A 50, 3954), a formula with no fitted constant, on the binding and kinetic energies of Hartree–Fock orbitals from PySCF 2.15.1. Those are in def2-TZVP. The level with the largest share (88%) of the orbital that ωB97X-D3(BJ)'s ion lacks is moved to ωB97M-V's vertical ionisation energy, as is any that lies above that, and the others keep Hartree–Fock's energies, which are often too deep. The rates depend strongly on those levels, so they're rougher than the peak. It's the total over all the ions that a collision gives, but leaves out excitation followed by autoionisation. Orbitals of like energies are listed together. Atoms beyond Ne have that basis uncontracted, and SBKJC core potentials, after Huo and Kim (Chem. Phys. Lett. 319, 576). Ionisation from those cores is left out.", "on_G₀W₀'s_levels": "The same sum, on ωB97X-D3(BJ)'s orbitals in that basis, with their binding energies from PySCF's G₀W₀ (density-fitted, by analytic continuation), and with no level moved. Each estimates a band of the photoelectron spectrum, without spin–orbit coupling, though beyond about 20 eV a real band often breaks up into satellites. Levels that DFT puts deeper than 40 eV only keep DFT's energies, and are marked so. A level's make-up is Löwdin's, in the free atoms' orbitals.", "dipole_and_polarisability": "ωB97M-V without its VV10 term, in PySCF, with all electrons in x2c-TZVPPall and diffuse functions. The polarisability is the electronic part alone, from the dipole in small static fields."}, "checks_against_measurements": ["On 13 measured peak cross sections of main-group molecules (etchants, CO2 and halides of Si, Ga, Ge and Sn), BEB on Hartree–Fock's levels is off by a mean of 1.54 Å² (20.6%), and it misses the limits that were set beforehand (20% in values, 50% in their differences, and 85% of those with the right sign). Its mean signed error is -9.8%, and its largest is 3.71 Å². Its differences between related molecules are 38% off, and 10 of the 11 that are clearly not zero have the right sign. On those 13, BEB on G₀W₀'s levels is off by 22.7%, and misses the limits too. On 7 more (alcohols, oxides of nitrogen and C2H2), which are too few to judge, the two are off by 12.5% and 20.6%, or 16.1% and 19.5% with a rough value for SiMe4.", "The rates, and the cross sections away from the peak, aren't checked.", "On 240 measured photoelectron bands up to 20 eV, of 50 small closed-shell molecules with no metal (matched in order), G₀W₀ is off by a mean of 0.24 eV (1.6%) and at most 1.0 eV, which passes the limit of 3% that was set beforehand. On 58 measured first bands of closed shells, many with heavy atoms, G₀W₀ is off by a mean of 0.15 eV (1.3%) and at most 0.5 eV, which passes the limit of 3% that was set beforehand. Radicals' aren't checked.", "On 16 measured polarisabilities (of hydrides, halides, three metallocenes and OsO4), ωB97M-V is off by a mean of 0.31 Å³ (3.6%), which passes the limit of 6% that was set beforehand, as do its trends. It had no case like this one, so this counts as unchecked."], "vertical_ionisation_energy_eV": {"ωB97M-V": 9.49, "PBE0-D3(BJ)": 9.04, "r²SCAN-D4": 8.84, "B2GP-PLYP-D3(BJ)": 9.27, "CCSD(T)": 9.38}, "Hartree–Fock_orbitals_[binding_eV,kinetic_eV,electrons]": [[10.1, 14.3, 6, "moved to the ionisation energy"], [10.8, 14.0, 6], [11.4, 12.3, 4], [13.5, 12.6, 6], [17.6, 11.5, 2], [24.8, 10.4, 6], [26.6, 7.7, 2]], "BEB_cross_section_Å²": {"10 eV": 0.341, "12 eV": 2.5, "15 eV": 7.01, "20 eV": 13.2, "30 eV": 19.8, "50 eV": 23.4, "70 eV": 22.9, "100 eV": 20.8, "200 eV": 15.0, "500 eV": 8.15, "1000 eV": 4.79}, "its_peak": {"eV": 54, "Å²": 23.4}, "BEB_rate_coefficient_for_Maxwellian_electrons_m³_per_s": {"kT = 2 eV": {"value": 1.2e-15, "with_the_methods'_highest_and_lowest_ionisation_energies": [1.2e-15, 1.6e-15]}, "kT = 3 eV": {"value": 8.7e-15, "with_the_methods'_highest_and_lowest_ionisation_energies": [8.7e-15, 1.1e-14]}, "kT = 5 eV": {"value": 4.9e-14, "with_the_methods'_highest_and_lowest_ionisation_energies": [4.9e-14, 5.5e-14]}, "kT = 10 eV": {"value": 2.1e-13, "with_the_methods'_highest_and_lowest_ionisation_energies": [2.1e-13, 2.3e-13]}}, "on_G₀W₀'s_levels": {"G₀W₀_levels_[binding_eV,kinetic_eV,electrons,make-up]": [[9.7, 14.5, 6, "100% I 5p"], [10.3, 14.1, 6, "98% I 5p"], [10.8, 12.5, 4, "98% I 5p"], [12.7, 12.6, 6, "66% I 5p, 25% Si 3p"], [16.3, 11.7, 2, "41% I 5p, 29% Si 3s"], [21.5, 10.6, 6, "85% I 5s"], [22.8, 7.8, 2, "68% I 5s, 26% Si 3s"]], "BEB_cross_section_Å²": {"10 eV": 0.2, "12 eV": 2.86, "15 eV": 7.84, "20 eV": 14.4, "30 eV": 21.6, "50 eV": 25.2, "70 eV": 24.5, "100 eV": 22.2, "200 eV": 15.9, "500 eV": 8.62, "1000 eV": 5.05}, "its_peak": {"eV": 53, "Å²": 25.2}, "BEB_rate_coefficient_for_Maxwellian_electrons_m³_per_s": {"kT = 2 eV": 1.3e-15, "kT = 3 eV": 9.6e-15, "kT = 5 eV": 5.4e-14, "kT = 10 eV": 2.3e-13}, "agreement": "Its first level, at 9.68 eV, is 1% below ωB97M-V's vertical ionisation energy without its spin–orbit shift. Its peak is 8% above that on Hartree–Fock's levels, and its rate at kT = 3 eV is 10% above theirs."}, "in_ωB97M-V": {"dipole_moment_D": 0.0, "mean_polarisability_Å³": 24.4}, "atoms_in_ωB97X-D3(BJ)_Å": "Si 0.000 0.000 0.000; I -1.593 -1.064 -1.445; I 2.158 0.000 -1.048; I -0.686 2.261 0.419; I 0.121 -1.197 2.076", "run_times": ["ωB97X-D3(BJ) relaxations of a neutral species, with its vibrations, and its single points in four functionals and with spin–orbit coupling, and its ions at that structure, its Hartree–Fock orbitals and its dipole in small fields, in PySCF (5 atoms): 1,055 s on 8 vCPUs (AMD EPYC).", "ωB97X-D3(BJ) single points of a neutral and its cation, with the neutral's Hartree–Fock orbitals and G0W0 levels, in PySCF (5 atoms): 213 s on 8 vCPUs (AMD EPYC)."]}